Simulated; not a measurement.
{"formula": "ZnInGaTeS3", "space_group": "P1", "property": "spontaneous polarisation and its reversal", "method": {"name": "r²SCAN+rVV10, with a search for a non-polar structure from which the Berry phase could be followed, at 0 K", "program": "The DFT code, with our own scripts for that search", "known_error": "The error of these figures isn't known, since our tests against measurement counted no such run."}, "notes": ["Of three far references that were found, DFT was given only the two that a learned potential, PET-OMat, chose after relaxing each itself. No value here is the potential's.", "References were sought only in the crystal's primitive cell. An antipolar order that needs a larger cell wasn't tried, and could lie far lower, even below the crystal.", "The search can miss a real ferroelectric, as in our tests it did NaNO₂, which reverses by turning its groups.", "The values leave out spin–orbit coupling.", "The remaining notes are on the crystal's structure and ground state.", "The gap in r²SCAN+rVV10 is typically 20 to 30% too narrow, by our tests."], "caution": "Some of these results are doubtful; see the notes after them.", "structure": {"cell": {"a": 5.664, "b": 5.676, "c": 6.558, "alpha": 113.24, "beta": 113.09, "gamma": 92.3}, "sites": [["Zn", "1a", 0, 0, 0], ["In", "1a", 0.4849, 0.5231, 0.0073], ["Ga", "1a", 0.2627, 0.7867, 0.5229], ["Te", "1a", 0.8796, 0.3762, 0.3075], ["S", "1a", 0.116, 0.1196, 0.7438], ["S", "1a", 0.3606, 0.9047, 0.2647], ["S", "1a", 0.6156, 0.6595, 0.743]], "relaxed_in": "r²SCAN+rVV10", "starting_structure": "a calculated one from the Open Quantum Materials Database"}, "values": {"spontaneous_polarisation_μC_per_cm2": null, "switching_barrier_upper_bound_meV_per_atom": null, "polar_well_depth_upper_bound_meV_per_atom": null, "ideal_switching_field_upper_bound_MV_per_cm": null}, "ground_state": {"method": "r²SCAN+rVV10", "program": "dft", "energy_above_hull_meV_per_atom": 49, "magnetic_order": "none"}, "notes_on_the_results": {"notes": ["This run failed a check, so its figures are only in these notes, as calculated, and aren't given as values. The non-polar structure that was found is so distant that, without a firm path to it, it says little of the polar well.", "No polarisation or barrier is given. The reference is a non-polar structure halfway to the reversed crystal, but it has no gap, or one under 0.15 eV, in r²SCAN+rVV10 (whose gaps are usually too narrow). Each atom is taken straight to a nearby place of its kind in the reversed copy, so routes on which a group turns far, and most on which layers slide, aren't tried.", "Relaxed with its symmetry held, the reference has space group P-1, and came out 443 meV per atom above the crystal.", "With its own axes and origin, it has a = 5.478 Å, b = 5.773 Å, c = 6.219 Å, alpha = 114.31°, beta = 111.11° and gamma = 95.16°, with Zn at 1a (0, 0, 0), In at 1e (0.5, 0.5, 0), Ga at 1g (0, 0.5, 0.5), Te at 1d (0.5, 0, 0), S at 1c (0, 0.5, 0) and S at 2i (0.248, 0.2352, 0.4829).", "Another reference, in space group P-1, lies 643 meV per atom above the crystal. It gives no polarisation, since it has no gap, or one under 0.15 eV, in r²SCAN+rVV10 (whose gaps are usually too narrow).", "The reference lies so high that it says little of how firmly the crystal is polar, and no depth is given for the polar well.", "The search found only far references, which take a large shear, or a shift of over 1.2 Å for some atom or 0.56 Å as a root mean square. A real crystal may well not switch by so long a route."]}, "run_times": {"this_property": ["The learned potential PET-OMat, screening of polarisation-switching paths (7 atoms, 3 paths): 18 s on 4 vCPUs (Intel Xeon).", "r²SCAN+rVV10 relaxation, 5 runs (7 atoms): from 18 s (4×4×4 k-mesh, 7 steps) to 40 s (240 k-points, 8 steps) on 16 vCPUs (Intel Xeon), summing to 2.6 min.", "r²SCAN+rVV10 single point (7 atoms, 648 k-points): 9 s on 16 vCPUs (AMD EPYC).", "Together these used 46 vCPU-minutes."]}}